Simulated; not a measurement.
{"formula": "Na3Lu(CO3)3", "space_group": "Ama2", "property": "spin–orbit splittings at the band edges", "method": {"name": "r²SCAN with spin–orbit coupling", "program": "dft", "known_error": "In our tests on 11 semiconductors with no atom heavier than tellurium, r²SCAN's split-off energies were typically 5% under the measured ones (in Carrier and Wei, arXiv:cond-mat/0403409), while its gaps are usually too narrow, and its spin splittings have had only one test against measurement (Sakano et al., arXiv:1205.3005)."}, "notes": ["The bands, and so the gap, were made self-consistent with spin–orbit coupling, with no atom moved.", "r²SCAN puts lutetium's filled 4f level too high, so it may form the valence top here or mix into it, where a real crystal's doesn't.", "The remaining notes are on the crystal's structure and ground state.", "The gap in r²SCAN is typically 20 to 30% too narrow, by our tests."], "values": {"r²SCAN_gap_without_the_coupling_eV": 5.69, "r²SCAN_gap_with_the_coupling_eV": 5.68, "valence_top_at": "Γ", "conduction_bottom_at": "Γ", "valence_spin_splitting_meV": 0, "valence_spin_splitting_coefficient_α_eV_Å": "under 0.05", "conduction_spin_splitting_meV": 0, "conduction_spin_splitting_coefficient_α_eV_Å": "under 0.05"}, "structure": {"cell": {"a": 9.78, "b": 10.816, "c": 6.956}, "sites": [["Na", "4a", 0, 0, 0], ["Na", "4b", 0.25, 0.0196, 0.3129], ["Na", "4b", 0.25, 0.298, 0.4268], ["Lu", "4b", 0.25, 0.2277, 0.9253], ["C", "4b", 0.25, 0.0137, 0.7012], ["C", "8c", 0.0018, 0.2907, 0.7532], ["O", "4b", 0.25, 0.0138, 0.8895], ["O", "4b", 0.25, 0.1199, 0.6192], ["O", "4b", 0.25, 0.4125, 0.1073], ["O", "8c", 0.0149, 0.1876, 0.8398], ["O", "8c", 0.1103, 0.358, 0.734], ["O", "8c", 0.1144, 0.1712, 0.1916]], "relaxed_in": "r²SCAN", "starting_structure": "a guess, made by putting other elements into another crystal's structure, and relaxing or resizing it with learned potentials"}, "ground_state": {"method": "r²SCAN", "program": "dft", "energy_above_hull_meV_per_atom": 0, "magnetic_order": "none"}, "notes_on_the_results": {"notes": ["Without the coupling, neither edge is a threefold level that lies clear of the other bands, so no split-off energy is given.", "Spins at the valence edge: the band's two branches lie within 1 meV of each other. Near Γ they have no splitting that is linear in k, or one with a coefficient under 0.05 eV Å. The fit gives about 0.007, which is too small to be resolved here.", "Spins at the conduction edge: the band's two branches lie within 1 meV of each other. Near Γ they have no splitting that is linear in k, or one with a coefficient under 0.05 eV Å."]}, "run_times": {"this_property": ["r²SCAN+SOC single point with band energies (32 atoms, 32 k-points, with a search for the band edges over many further k-points): 3.3 min on 16 vCPUs (Intel Xeon)."]}}